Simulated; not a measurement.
{"formula": "BaAu2GaGe", "space_group": "P4/nmm", "property": "Bader charges", "method": {"name": "r²SCAN, with Bader's analysis of the density", "program": "our DFT code", "known_error": "In our tests on over 100 crystals, our DFT code's and VASP's mean charges of an element differed by 0.01 e in the median, and by about 0.3 e at most, in perchlorates, where our DFT code's match a calculation with all the electrons."}, "notes": ["Sites are numbered by element in the order of the structure's list, and are given only where an element's atoms differ by 0.05 e or more.", "A Bader charge is not an oxidation state: in a salt it's usually smaller, and in an alloy it also counts how the atoms share the space.", "Our own script averages the atoms' charges, and gives any maximum of the density on a bond between two like atoms of a non-metal or metalloid to those atoms.", "Electrons between the atoms, as in an electride, count as an atom's unless the density has a maximum there.", "The values leave out spin–orbit coupling."], "structure": {"origin_choice": 2, "cell": {"a": 4.611, "c": 10.672}, "sites": [["Ba", "2c", 0.25, 0.25, 0.2471], ["Au", "2a", 0.75, 0.25, 0], ["Au", "2c", 0.25, 0.25, 0.6223], ["Ga", "2b", 0.75, 0.25, 0.5], ["Ge", "2c", 0.25, 0.25, 0.8719]], "relaxed_in": "r²SCAN", "starting_structure": "a calculated one from the Open Quantum Materials Database"}, "values": {"mean_charges_e": {"Ba": 1.31, "Au": -0.87, "Ga": 0.35, "Ge": 0.07}, "charges_of_unlike_sites_e": {"Au1": -0.64, "Au2": -1.09}, "mean_basin_volumes_Å3": {"Ba": 25.2, "Au": 25.8, "Ga": 17.3, "Ge": 19.4}}, "ground_state": {"method": "r²SCAN", "program": "our DFT code", "energy_above_hull_meV_per_atom": 8, "magnetic_order": "none"}, "run_times": {"this_property": ["Our DFT code, r²SCAN single point with Bader charges (10 atoms, 384 k-points): 33 s on 4 vCPUs (AMD EPYC)."]}}